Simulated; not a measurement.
{"formula": "BaSrSi2", "space_group": "Pmc2_1", "property": "electric field gradients and quadrupole couplings", "method": {"name": "r²SCAN", "program": "dft", "known_error": "In our tests on 74 crystals, 83 quadrupole couplings of various elements lay typically 10% from the measured ones, and within 25% four times in five, though small ones can be far off."}, "notes": ["The gradients are for atoms at rest. Vzz is the tensor's principal value of largest size. A coupling is the size of eQVzz/h, for the isotope's tabulated quadrupole moment Q (Stone, IAEA, INDC(NDS)-0833, 2021). A site's number counts its element's sites in the structure's order."], "caution": "Some of these results are doubtful; see the notes after them.", "values": {"sites": {"Ba": {"Vzz_1e21_V_per_m2": -7.87, "asymmetry": 0.6, "Vzz_axis": "at 38° to its shortest bond (to Si)", "isotope": "137Ba", "quadrupole_coupling_size_MHz": 44.9, "highest_NQR_line_MHz": 23.8}, "Sr": {"Vzz_1e21_V_per_m2": 5.7, "asymmetry": 0.19, "isotope": "87Sr", "quadrupole_coupling_size_MHz": 42.1, "highest_NQR_line_MHz": 6.99}, "Si1": {"Vzz_1e21_V_per_m2": 3.17, "asymmetry": 0.78}, "Si2": {"Vzz_1e21_V_per_m2": -3.72, "asymmetry": 0.62}}}, "structure": {"cell": {"a": 4.095, "b": 6.306, "c": 9.159}, "sites": [["Ba", "2a", 0, 0.1437, 0], ["Sr", "2b", 0.5, 0.3578, 0.3633], ["Si", "2a", 0, 0.3629, 0.651], ["Si", "2b", 0.5, 0.1548, 0.7059]], "relaxed_in": "r²SCAN", "starting_structure": "a calculated one from the Alexandria database"}, "ground_state": {"method": "r²SCAN", "program": "dft", "energy_above_hull_meV_per_atom": 26, "magnetic_order": "none"}, "notes_on_the_results": {"notes": ["At Sr, Si1 and Si2, a coarser mesh of k-points may change the gradient by up to a quarter, or by 0.04 × 10²¹ V/m² where it is small.", "The remaining notes are on the crystal's structure and ground state.", "Another structure of this formula, one from our own calculations in space group Pmmn, lies 25 meV per atom below the crystal."]}, "run_times": {"this_property": ["r²SCAN single point with electric field gradients, 2 runs (8 atoms): 11 s (770 k-points) and 22 s (1,760 k-points) on 16 vCPUs (AMD EPYC)."]}}